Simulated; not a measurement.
{"formula": "Bi2NiZrO6", "space_group": "P2_1/c", "property": "band gap and magnetic moments under pressure", "method": {"name": "r²SCAN+U (U = 2.4 eV on Ni), from cells of slightly less and more volume with the shape and atoms relaxed, at 0 K", "program": "dft", "known_error": "In our tests of r²SCAN on nine mostly stiff crystals without moments, the gap's dE/d ln V was on average 1.0 eV from the measured one and its dE/dP 7 meV per GPa, though a soft crystal's error per GPa can be many times that, and those tests say nothing of a magnet's slopes."}, "notes": ["The slopes leave out spin–orbit coupling, which can change them.", "The remaining notes are on the crystal's structure and ground state.", "In our tests on oxides of divalent Mn or Ni, the gap in r²SCAN with a U was mostly too narrow, by up to 1.8 eV.", "With spin–orbit coupling a gap in r²SCAN+U is usually too narrow, so it needn't be nearer the real one than the gap without.", "r²SCAN+U can choose the wrong magnetic order, or give one to a crystal that really has none."], "caution": "Some of these results are doubtful; see the notes after them.", "structure": {"cell": {"a": 5.523, "b": 5.862, "c": 9.658, "beta": 124.34}, "sites": [["Bi", "4e", 0.241, 0.0439, 0.7516], ["Ni", "2a", 0, 0, 0], ["Zr", "2d", 0.5, 0, 0.5], ["O", "4e", 0.1312, 0.1883, 0.4471], ["O", "4e", 0.2662, 0.693, 0.4465], ["O", "4e", 0.3638, 0.035, 0.2485]], "relaxed_in": "r²SCAN+U (U = 2.4 eV on Ni)", "starting_structure": "a calculated one from the Alexandria database"}, "values": {"gap_slope_with_pressure_meV_per_GPa": null, "gap_slope_with_log_volume_eV": null, "least_direct_gap_slope_with_log_volume_eV": null, "log_moment_slope_with_log_volume": 0.0, "hydrostatic_bulk_modulus_GPa": 156}, "ground_state": {"method": "r²SCAN+U", "program": "dft", "energy_above_hull_meV_per_atom": 75, "band_gap_eV": 3.2, "band_gap_with_spin_orbit_eV": 2.62, "magnetic_order": "antiferromagnetic"}, "notes_on_the_results": {"notes": ["With 2% less and more volume (steps of 0.02 in ln V), and the shape and atoms relaxed, in the same magnetic order, the pressure changes by +3.28 and −2.96 GPa, which is a bulk modulus of 156 GPa. Each 1% of volume changes a by 0.33%, b by 0.34% and c by 0.34%, and the angles too.", "The r²SCAN+U gap changes by −21 meV when squeezed and by +11 meV when stretched. Those make no single slope. The squeezed side alone gives a dE/d ln V of 1.03 eV and the stretched side 0.53, and neither counts as a result.", "The least direct gap changes by −21 meV when squeezed and by +11 meV when stretched. Those make no single slope. The squeezed side alone gives a dE/d ln V of 1.03 eV and the stretched side 0.53, and neither counts as a result.", "The integral of the spin density's size, which is 0.21 μB per atom, changes by +0.01% when squeezed and by −0.01% when stretched, so d ln m/d ln V is 0.00.", "The remaining notes are on the crystal's structure and ground state.", "The ground state's band edges weren't searched for again with spin–orbit coupling, so its gap with that may be too wide."]}, "run_times": {"this_property": ["r²SCAN+U relaxation in a fixed cell, 9 runs (40 atoms, 80 k-points, spin-polarised): from 2.0 min (2 steps) to 3.2 min (5 steps) on 16 vCPUs (Intel Xeon), summing to 24 min.", "r²SCAN+U single point with band energies, 3 runs (40 atoms, 80 k-points, bands at 35 k-points, spin-polarised): 59 to 97 s each on 16 vCPUs (Intel Xeon), summing to 3.6 min.", "Together these used 7.2 vCPU-hours."]}}